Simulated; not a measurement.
{"formula": "Hg11Ga4As4Br16", "space_group": "C2/m", "property": "electric field gradients and quadrupole couplings", "method": {"name": "r²SCAN+rVV10", "program": "dft", "known_error": "These runs use's own PAW data, which differ from the ground state's."}, "notes": ["The gradients are for atoms at rest. Vzz is the tensor's principal value of largest size. A coupling is the size of eQVzz/h, for the isotope's tabulated quadrupole moment Q (Stone, IAEA, INDC(NDS)-0833, 2021). A site's number counts its element's sites in the structure's order.", "Spin–orbit coupling is left out, which can move the gradients at and beside Hg. In our tests it moved some heavy elements' by next to nothing, and Bi's in Bi₂Se₃ by over half.", "The remaining notes are on the crystal's structure and ground state.", "The gap in r²SCAN+rVV10 is typically 20 to 30% too narrow, by our tests."], "caution": "Some of these results are doubtful; see the notes after them.", "values": {"sites": {"Hg1": {"Vzz_1e21_V_per_m2": -73.3, "asymmetry": 0.14, "Vzz_axis": "along c (towards a neighbouring Hg)", "isotope": "201Hg", "quadrupole_coupling_size_MHz": 685, "highest_NQR_line_MHz": 344}, "Hg2": {"Vzz_1e21_V_per_m2": -61.7, "asymmetry": 0.02, "Vzz_axis": "along c (along its bonds to As and Hg)", "isotope": "201Hg", "quadrupole_coupling_size_MHz": 578, "highest_NQR_line_MHz": 289}, "Hg3": {"Vzz_1e21_V_per_m2": -75.8, "asymmetry": 0.01, "Vzz_axis": "towards a neighbouring As", "isotope": "201Hg", "quadrupole_coupling_size_MHz": 710, "highest_NQR_line_MHz": 355}, "Hg4": {"Vzz_1e21_V_per_m2": -66.9, "asymmetry": 0.02, "Vzz_axis": "along its bonds to As and Hg", "isotope": "201Hg", "quadrupole_coupling_size_MHz": 626, "highest_NQR_line_MHz": 313}, "Hg5": {"Vzz_1e21_V_per_m2": -76.7, "asymmetry": 0.02, "Vzz_axis": "towards a neighbouring As", "isotope": "201Hg", "quadrupole_coupling_size_MHz": 717, "highest_NQR_line_MHz": 359}, "Ga1": {"Vzz_1e21_V_per_m2": 1.14, "asymmetry": 0.86, "isotope": "69Ga", "quadrupole_coupling_size_MHz": 4.73, "highest_NQR_line_MHz": 2.64}, "Ga2": {"Vzz_1e21_V_per_m2": -3.06, "asymmetry": 0.15, "isotope": "69Ga", "quadrupole_coupling_size_MHz": 12.7, "highest_NQR_line_MHz": 6.35}, "As1": {"Vzz_1e21_V_per_m2": 1.68, "asymmetry": 0.7, "isotope": "75As", "quadrupole_coupling_size_MHz": 12.7, "highest_NQR_line_MHz": 6.83}, "As2": {"Vzz_1e21_V_per_m2": 0.81, "asymmetry": 0.49, "isotope": "75As", "quadrupole_coupling_size_MHz": 6.07, "highest_NQR_line_MHz": 3.16}, "Br1": {"Vzz_1e21_V_per_m2": 36.5, "asymmetry": 0.07, "isotope": "79Br", "quadrupole_coupling_size_MHz": 273, "highest_NQR_line_MHz": 136}, "Br2": {"Vzz_1e21_V_per_m2": 32.0, "asymmetry": 0.0, "isotope": "79Br", "quadrupole_coupling_size_MHz": 239, "highest_NQR_line_MHz": 120}, "Br3": {"Vzz_1e21_V_per_m2": 41.5, "asymmetry": 0.2, "isotope": "79Br", "quadrupole_coupling_size_MHz": 310, "highest_NQR_line_MHz": 156}, "Br4": {"Vzz_1e21_V_per_m2": 32.8, "asymmetry": 0.02, "isotope": "79Br", "quadrupole_coupling_size_MHz": 244, "highest_NQR_line_MHz": 122}, "Br5": {"Vzz_1e21_V_per_m2": 35.0, "asymmetry": 0.14, "isotope": "79Br", "quadrupole_coupling_size_MHz": 261, "highest_NQR_line_MHz": 131}, "Br6": {"Vzz_1e21_V_per_m2": 32.4, "asymmetry": 0.12, "isotope": "79Br", "quadrupole_coupling_size_MHz": 242, "highest_NQR_line_MHz": 121}}}, "structure": {"cell": {"a": 13.184, "b": 7.575, "c": 22.794, "beta": 101.31}, "sites": [["Hg", "2a", 0, 0, 0], ["Hg", "4i", 0.008, 0, 0.1153], ["Hg", "4i", 0.1943, 0, 0.286], ["Hg", "4i", 0.4592, 0, 0.4436], ["Hg", "8j", 0.0553, 0.2518, 0.7218], ["Ga", "4i", 0.2625, 0, 0.6126], ["Ga", "4i", 0.3147, 0, 0.111], ["As", "4i", 0.0141, 0, 0.2291], ["As", "4i", 0.3813, 0, 0.3324], ["Br", "4i", 0.0845, 0, 0.5779], ["Br", "4i", 0.2959, 0, 0.7177], ["Br", "4i", 0.2804, 0, 0.0081], ["Br", "4i", 0.5069, 0, 0.8496], ["Br", "8j", 0.161, 0.2455, 0.4173], ["Br", "8j", 0.2554, 0.2531, 0.8485]], "relaxed_in": "r²SCAN+rVV10", "starting_structure": "a measured one from the Crystallography Open Database"}, "ground_state": {"method": "r²SCAN+rVV10", "program": "dft", "energy_above_hull_meV_per_atom": 0, "magnetic_order": "none"}, "notes_on_the_results": {"notes": ["We haven't compared a gradient at Hg1, Hg2, Hg3, Hg4 and Hg5 with measurement, so the known error doesn't cover it.", "Where the asymmetry is near 1, Vzz's sign and axis say little.", "The remaining notes are on the crystal's structure and ground state.", "The crystal's relaxation moved far from the starting structure."]}, "run_times": {"this_property": ["r²SCAN+rVV10 single point with electric field gradients (35 atoms, 36 k-points): 75 s on 4 vCPUs (Intel Xeon)."]}}